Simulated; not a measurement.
{"formula": "CrMnCo2", "space_group": "I4/mmm", "property": "plasma frequency and Fermi velocity", "method": {"name": "r²SCAN", "program": "The DFT code and BoltzTraP2 26.3.1", "known_error": "In our tests on 28 metals, its plasma frequencies missed the measured ones by 13% in the median and were mostly too high, most of all in the magnets Fe and FeSn, at 1.7 and 2.6 times the measured."}, "notes": ["BoltzTraP2 interpolated the bands from 196 irreducible k-points. The sums over the Fermi surface are at 300 K, without spin–orbit coupling. The plasma frequency is Drude's, unscreened. All electrons are taken to have one mean free path λ, which isn't calculated. Correlations that make electrons heavier are left out.", "These are the figures of the magnetic order that is given, and can change much with that order.", "The remaining notes are on the crystal's structure and ground state.", "r²SCAN puts the magnetic metals Cr, Fe and Co too low in energy beside many of their compounds, so one that has been made can seem unstable, most of all where that element is among its competing phases.", "r²SCAN can give a metal moments that are too large, or that the real one lacks, and can choose the wrong order."], "caution": "The crystal's structure or ground state is in some doubt; see the notes after the results.", "structure": {"cell": {"a": 3.524, "c": 7.743}, "sites": [["Cr", "2a", 0, 0, 0], ["Mn", "2b", 0, 0, 0.5], ["Co", "4d", 0, 0.5, 0.25]], "relaxed_in": "r²SCAN", "starting_structure": "a calculated one from the Alexandria database"}, "values": {"plasma_frequency_eV": 3.06, "rms_fermi_velocity_1e5_m_per_s": 2.45, "resistivity_times_mean_free_path_1e-16_ohm_m2": 14.2, "lowest_plasma_frequency_eV": 1.44, "highest_plasma_frequency_eV": 3.6, "resistivity_times_mean_free_path_along_best_axis_1e-16_ohm_m2": 10.4, "resistivity_times_mean_free_path_along_worst_axis_1e-16_ohm_m2": 54.3}, "ground_state": {"method": "r²SCAN", "program": "dft", "energy_above_hull_meV_per_atom": 152, "magnetic_order": "antiferromagnetic"}, "notes_on_the_results": {"notes": ["The plasma frequency is 3.60 eV in the ab plane and 1.44 along c, with a root mean square of 3.06. On their own k-mesh, these sums have 0.72 states per eV and atom at the Fermi level.", "The resistivity times λ is 10.4 × 10⁻¹⁶ Ω m² in the ab plane and 54.3 along c, with a harmonic mean of 14.2.", "The remaining notes are on the crystal's structure and ground state.", "Another structure of this formula, one from Alexandria in space group P4/mmm, lies 11 meV per atom below the crystal.", "In its magnetic order, a distortion shifts atoms by up to 0.08 Å, which is averaged out in the structure that is given."]}, "run_times": {"this_property": ["r²SCAN single point with band energies, 3 runs (8 atoms, 968 k-points, spin-polarised): from 11 s (bands at 84 k-points) to 41 s (bands at 320 k-points) on 16 vCPUs, summing to 68 s.", "BoltzTraP2, band interpolation and Boltzmann transport, 2 runs (8 atoms, 12 bands): 6 s (84 irreducible k-points) and 8 s (196 irreducible k-points) on 4 vCPUs (Intel Xeon).", "Together these used 19 vCPU-minutes."]}}